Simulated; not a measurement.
{"formula": "MgTe2", "space_group": "Pa-3", "property": "surface energy and band edges", "of": {"face": "(2 1 0)", "termination": "half a plane of Te, with half a plane of Mg at 0.36 Å, half a plane of Te at 0.71 Å and Te at 0.86 Å beneath it as cut"}, "method": {"name": "r²SCAN+rVV10 on a slab, with HSE06 for the band edges that are marked so", "program": "dft", "known_error": "In our tests on ten faces, ionisation energies were on average 0.4 eV off in HSE06 and 0.8 in r²SCAN, and up to 1.1 and 1.7 too low (MgO), and seven faces' affinities 0.3 and 0.4 eV off on average, and up to 0.9 and 1.2; the surface energy is untested."}, "notes": ["The band edges are the crystal's own, and leave out the face's states in the gap.", "The cut isn't flat, but goes round some atoms.", "The cut breaks 10.8 Mg–Te (2.95 Å) bonds per nm², for the two new faces together.", "The slab is bare and stoichiometric. A learned potential (PET-OMat) chose its cut and starting positions, from which r²SCAN+rVV10 relaxed it, with its middle held. A reconstruction may have been missed.", "The values leave out spin–orbit coupling.", "The remaining notes are on the crystal's structure and ground state.", "The gap in r²SCAN+rVV10 is typically 20 to 30% too narrow, by our tests."], "structure": {"cell": {"a": 7.044}, "sites": [["Mg", "4a", 0, 0, 0], ["Te", "8c", 0.3868, 0.3868, 0.3868]], "relaxed_in": "r²SCAN+rVV10", "starting_structure": "a measured one from the Crystallography Open Database", "slab": {"atoms": 72, "thickness_A": 18.9, "surface_cell": {"a": 7.04, "b": 15.75, "gamma": 90.0}}}, "values": {"surface_energy_J_per_m2": 0.55, "ionisation_energy_eV": 5.35, "electron_affinity_eV": 4.01, "ionisation_energy_hse06_eV": 5.56, "electron_affinity_hse06_eV": 3.74, "gap_at_face_eV": 1.23, "filled_surface_states_above_valence_top_eV": 0.1, "tensile_surface_stress_averaged_over_directions_N_per_m": 0.6, "outer_atoms_move_out_from_slab_middle_A": {"Te": 0.0}}, "ground_state": {"method": "r²SCAN+rVV10", "program": "dft", "energy_above_hull_meV_per_atom": 0, "magnetic_order": "none"}, "notes_on_the_results": {"notes": ["Another cut of this face gives 0.56 J/m²."]}, "run_times": {"this_property": ["The learned potential PET-OMat, first guess at the structure, which DFT may not use (12 atoms): 11 s on 4 vCPUs (AMD EPYC).", "The learned potential PET-OMat, screening and relaxations of candidate slabs, 3 runs (at most 128 atoms): from 60 s (1 face) to 4.8 min (8 faces) on 16 vCPUs (AMD EPYC), summing to 7.2 min.", "r²SCAN+rVV10 relaxation in a fixed cell (24 atoms, 9 k-points, cell with vacuum, 4 steps): 52 s on 4 vCPUs (AMD EPYC 9R45).", "r²SCAN+rVV10 relaxation in a fixed cell, 9 runs (cell with vacuum): from 34 s (36 atoms, 6 k-points, 4 steps) to 2.4 min (72 atoms, 6 k-points, 5 steps) on 16 vCPUs (AMD EPYC), summing to 12 min.", "r²SCAN+rVV10 single point, 6 runs: from 12 s (12 atoms, 48 k-points) to 3.5 min (48 atoms, 6 k-points, cell with vacuum) on 4 vCPUs, summing to 5.3 min.", "r²SCAN+rVV10 single point, 13 runs (cell with vacuum): from 18 s (36 atoms, 4 k-points) to 82 s (72 atoms, 6 k-points) on 16 vCPUs (AMD EPYC), summing to 9.7 min.", "r²SCAN+rVV10 single point with band energies, 5 runs (cell with vacuum): from 48 s (36 atoms, 9 k-points, bands at 16 k-points) to 3.5 min (72 atoms, 6 k-points, bands at 14 k-points) on 16 vCPUs (AMD EPYC), summing to 12 min.", "r²SCAN+rVV10 single point with band energies, 2 runs (12 atoms, bands at 1 k-point): 9 s (3×3×3 k-mesh) and 10 s (54 k-points) on 4 vCPUs (AMD EPYC).", "HSE06 single point with band energies (12 atoms, 54 k-points, bands at 1 k-point): 24 s on 16 vCPUs (AMD EPYC).", "HSE06 single point, 4 runs (cell with vacuum): from 5.1 min (24 atoms, 4 k-points) to 22 min (48 atoms, 2 k-points) on 16 vCPUs (AMD EPYC), summing to 63 min.", "HSE06 single point (48 atoms, 2 k-points, cell with vacuum): 36 min on 32 vCPUs (AMD EPYC).", "Together these used 47 vCPU-hours.", "These runs were for 5 cuts of its faces together."]}}